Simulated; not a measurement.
{"formula": "BaCrN3", "space_group": "P2_1/m", "property": "Bader charges", "method": {"name": "r²SCAN, with Bader's analysis of the density", "program": "our DFT code", "known_error": "In our tests on over 100 crystals, our DFT code's and VASP's mean charges of an element differed by 0.01 e in the median, and by about 0.3 e at most, in perchlorates, where our DFT code's match a calculation with all the electrons."}, "notes": ["Sites are numbered by element in the order of the structure's list, and are given only where an element's atoms differ by 0.05 e or more.", "A Bader charge is not an oxidation state: in a salt it's usually smaller, and in an alloy it also counts how the atoms share the space.", "Our own script averages the atoms' charges, and gives any maximum of the density on a bond between two like atoms of a non-metal or metalloid to those atoms.", "Electrons between the atoms, as in an electride, count as an atom's unless the density has a maximum there.", "The remaining notes are on the crystal's structure and ground state.", "r²SCAN can give a metal moments that are too large, or that the real one lacks, and can choose the wrong order."], "caution": "The crystal's structure or ground state is in some doubt; see the notes after the results.", "structure": {"cell": {"a": 4.163, "b": 5.745, "c": 6.444, "beta": 103.3}, "sites": [["Ba", "2e", 0.3882, 0.25, 0.7278], ["Cr", "2e", 0.0819, 0.25, 0.1687], ["N", "2a", 0, 0, 0], ["N", "2e", 0.4941, 0.25, 0.3164], ["N", "2e", 0.8114, 0.25, 0.3687]], "relaxed_in": "r²SCAN", "starting_structure": "a calculated one from the Alexandria database"}, "values": {"mean_charges_e": {"Ba": 1.49, "Cr": 1.57, "N": -1.02}, "charges_of_unlike_sites_e": {"N1": -1.42, "N2": -0.85, "N3": -0.79}, "mean_basin_volumes_Å3": {"Ba": 24.2, "Cr": 9.1, "N": 13.9}}, "ground_state": {"method": "r²SCAN", "program": "our DFT code", "energy_above_hull_meV_per_atom": 50, "magnetic_order": "ferromagnetic"}, "notes_on_the_results": {"notes": ["The remaining notes are on the crystal's structure and ground state.", "The ground state's bands, in r²SCAN, touch or overlap only slightly, and that functional can close a real gap."]}, "run_times": {"this_property": ["Our DFT code, r²SCAN single point with Bader charges (10 atoms, 576 k-points, spin-polarised): 41 s on 16 vCPUs (AMD EPYC)."]}}